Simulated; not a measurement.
{"formula": "LiEuAs", "space_group": "Pnma", "property": "band gap", "method": {"name": "HSE06, without phonons or spin–orbit coupling", "program": "our DFT code", "known_error": "In our tests on three rock-salt chalcogenides of divalent europium, HSE06's gap was 1 to 1.5 eV narrower than the measured one, and we have no test on its other compounds."}, "notes": ["With divalent europium this gap depends on the code: VASP's is usually about 0.3 eV narrower than our DFT code's.", "HSE06 with spin–orbit coupling isn't set up here for magnets.", "The remaining notes are on the crystal's structure and ground state.", "r²SCAN can make the volume of a compound of divalent Eu 5% too small.", "r²SCAN can choose the wrong magnetic order in a metal."], "caution": "The crystal's structure or ground state is in some doubt; see the notes after the results.", "values": {"band_gap_eV": 0.51, "gap_type": "direct", "valence_top_at": "Γ", "conduction_bottom_at": "Γ", "least_direct_gap_eV": 0.51, "band_gap_with_spin_orbit_eV": null}, "structure": {"cell": {"a": 7.44, "b": 4.443, "c": 7.951}, "sites": [["Li", "4c", 0.1569, 0.25, 0.072], ["Eu", "4c", 0.0095, 0.25, 0.7042], ["As", "4c", 0.2736, 0.25, 0.4039]], "relaxed_in": "r²SCAN", "starting_structure": "a calculated one from the Materials Project"}, "ground_state": {"method": "r²SCAN", "program": "our DFT code", "energy_above_hull_meV_per_atom": 0, "band_gap_eV": 0.0, "magnetic_order": "ferromagnetic"}, "notes_on_the_results": {"notes": ["Both edges belong to the majority spin.", "The structure was relaxed as a metal's, since r²SCAN leaves it no gap.", "The remaining notes are on the crystal's structure and ground state.", "r²SCAN puts europium's filled 4f states too high, which often closes a gap, and then makes its magnetic order unreliable. In that functional the crystal's electrons nearly fill whole bands, so the real one may well be a semiconductor."]}, "run_times": {"this_property": ["Our DFT code, HSE06 single point with band energies, 2 runs (12 atoms, 72 k-points, spin-polarised): 1.9 min (bands at 4 k-points) and 2.1 min (bands at 8 k-points) on 16 vCPUs (AMD EPYC).", "Our DFT code, PBEsol+U single point, 2 runs (12 atoms, 8 k-points, spin-polarised): 8 to 14 s each on 4 vCPUs (AMD EPYC).", "Our DFT code, PBEsol+U search for the lowest filling of the orbitals (12 atoms, 8 k-points, spin-polarised, light settings): 60 s on 4 vCPUs (AMD EPYC).", "Our DFT code, HSE06 single point with band energies (12 atoms, 72 k-points, bands at 8 k-points, spin-polarised): 5.7 min on 32 vCPUs (AMD EPYC).", "Together these used 4.2 vCPU-hours."]}}